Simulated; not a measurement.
{"formula": "TiNbO4", "space_group": "P2_1/c", "property": "phonon spectrum", "method": {"name": "harmonic phonons by finite displacements in r²SCAN+U", "program": "Our DFT code for the forces and phonopy 4.13 for the interpolation, with our own scripts for the force constants and sums", "known_error": "In our tests of r²SCAN, 11 of 136 crystals with a measured structure had an imaginary mode, and in 7 crystals whose lowest mode was at 20i to 73i cm⁻¹, VASP's lay within 9 cm⁻¹ of it."}, "notes": ["The force constants are from frozen waves at 8 distinct wavevectors, on a superlattice that is at least 9 Å across.", "The zone's boundary is listed only where a wave doubles the cell.", "The dispersion's lines are in the reciprocal axes of the conventional cell, and run from Γ up to the wave that doubles the primitive cell. A point with * is interpolated, which is least sure for the lowest branches, and can make a real mode imaginary. On a superlattice under 10 Å across, a low mode with * can be off by half or more, as one was in our test of HfVGe. Without the LO–TO splitting, its longitudinal modes may be too low at ζ = 0, and any interpolated point is less sure.", "A negative frequency is an imaginary one.", "Wavevectors q are in the reciprocal axes of the conventional cell.", "The remaining notes are on the crystal's structure and ground state.", "r²SCAN+U can choose the wrong magnetic order, or give one to a crystal that really has none.", "A U can give moments to a compound with one d electron that really has none, as it does the metal SrVO₃, and VO₂, whose ions really pair."], "caution": "Some of these results are doubtful; see the notes after them.", "values": {"has_imaginary_modes": true, "most_imaginary_frequency_cm-1": -86, "most_imaginary_at": "Γ", "highest_frequency_cm-1": 837, "optical_frequencies_at_gamma_cm-1": [-86, -66, 85, 110, 135, 167, 172, 191, 243, 247, 270, 286, 294, 320, 334, 365, 370, 406, 414, 415, 430, 432, 442, 483, 487, 501, 503, 513, 520, 574, 620, 659, 819], "frequencies_at_zone_boundary_cm-1": {"q = (1/2, 0, 0)": [-62, -60, 140, 146, 160, 164, 171, 184, 210, 218, 255, 271, 272, 273, 295, 296, 304, 315, 325, 373, 382, 402, 410, 411, 431, 456, 476, 486, 497, 533, 554, 563, 627, 629, 664, 791], "q = (1/2, 1/2, 1/2)": [-60, -60, 65, 65, 126, 126, 148, 148, 209, 209, 250, 250, 268, 268, 305, 305, 323, 323, 351, 351, 384, 384, 426, 426, 434, 434, 482, 482, 514, 514, 528, 528, 628, 628, 776, 776], "q = (0, 1/2, 1/2)": [-56, -56, 162, 162, 165, 165, 219, 219, 222, 222, 249, 249, 266, 266, 303, 303, 307, 307, 338, 338, 402, 402, 403, 403, 436, 436, 470, 470, 488, 488, 563, 563, 630, 630, 751, 751], "q = (0, 0, 1/2)": [85, 85, 127, 127, 170, 170, 210, 210, 213, 213, 234, 234, 249, 249, 283, 283, 315, 315, 359, 359, 392, 392, 431, 431, 453, 453, 480, 480, 511, 511, 547, 547, 641, 641, 745, 745], "q = (1/2, 1/2, 0)": [85, 85, 139, 139, 182, 182, 201, 201, 221, 221, 253, 253, 258, 258, 294, 294, 314, 314, 331, 331, 402, 402, 423, 423, 439, 439, 467, 467, 487, 487, 554, 554, 654, 654, 743, 743], "q = (1/2, 0, 1/2)": [113, 113, 151, 151, 174, 174, 208, 208, 242, 242, 263, 263, 269, 269, 286, 286, 322, 322, 353, 353, 365, 365, 410, 410, 435, 435, 490, 490, 535, 535, 545, 545, 635, 635, 788, 788], "q = (0, 1/2, 0)": [114, 114, 130, 130, 167, 167, 215, 215, 224, 224, 243, 243, 256, 256, 282, 282, 316, 316, 351, 351, 367, 367, 431, 431, 439, 439, 451, 451, 532, 532, 542, 542, 640, 640, 789, 789]}, "dispersion_cm-1": {"(ζ, 0, 0)": {"ζ = 0": [-86, -66, 0, 0, 0, 85, 110, 135, 167, 172, 191, 243, 247, 270, 286, 294, 320, 334, 365, 370, 406, 414, 415, 430, 432, 442, 483, 487, 501, 503, 513, 520, 574, 620, 659, 819], "ζ = 1/4*": [-68, -60, 83, 95, 127, 154, 157, 160, 195, 197, 206, 230, 258, 285, 290, 315, 316, 331, 342, 369, 392, 404, 407, 432, 433, 448, 474, 486, 496, 526, 532, 536, 574, 629, 678, 806], "ζ = 1/2": [-62, -60, 140, 146, 160, 164, 171, 184, 210, 218, 255, 271, 272, 273, 295, 296, 304, 315, 325, 373, 382, 402, 410, 411, 431, 456, 476, 486, 497, 533, 554, 563, 627, 629, 664, 791]}, "(0, ζ, 0)": {"ζ = 0": [-86, -66, 0, 0, 0, 85, 110, 135, 167, 172, 191, 243, 247, 270, 286, 294, 320, 334, 365, 370, 406, 414, 415, 430, 432, 442, 483, 487, 501, 503, 513, 520, 574, 620, 659, 819], "ζ = 1/4*": [70, 98, 101, 106, 120, 138, 146, 175, 182, 186, 208, 251, 257, 268, 296, 309, 319, 319, 348, 356, 391, 391, 426, 427, 433, 442, 464, 470, 514, 517, 530, 551, 596, 631, 681, 837], "ζ = 1/2": [114, 114, 130, 130, 167, 167, 215, 215, 224, 224, 243, 243, 256, 256, 282, 282, 316, 316, 351, 351, 367, 367, 431, 431, 439, 439, 451, 451, 532, 532, 542, 542, 640, 640, 789, 789]}, "(0, 0, ζ)": {"ζ = 0": [-86, -66, 0, 0, 0, 85, 110, 135, 167, 172, 191, 243, 247, 270, 286, 294, 320, 334, 365, 370, 406, 414, 415, 430, 432, 442, 483, 487, 501, 503, 513, 520, 574, 620, 659, 819], "ζ = 1/4*": [59, 64, 88, 115, 134, 140, 147, 159, 181, 195, 212, 241, 246, 257, 301, 310, 311, 328, 339, 395, 403, 407, 413, 426, 447, 448, 468, 486, 500, 509, 524, 547, 576, 648, 678, 806], "ζ = 1/2": [85, 85, 127, 127, 170, 170, 210, 210, 213, 213, 234, 234, 249, 249, 283, 283, 315, 315, 359, 359, 392, 392, 431, 431, 453, 453, 480, 480, 511, 511, 547, 547, 641, 641, 745, 745]}}, "density_of_states": {"bin_width_cm-1": 50, "percent_of_modes": [1, 3, 8, 9, 10, 11, 10, 7, 11, 8, 8, 3, 5, 1, 1, 2, 1], "percent_imaginary": 0.8}, "mean_frequency_cm-1": null, "zero_point_energy_meV_per_atom": null, "vibrational_entropy_J_per_K_mol_atoms": null, "isochoric_heat_capacity_J_per_K_mol_atoms": null}, "structure": {"cell": {"a": 5.616, "b": 4.728, "c": 5.652, "beta": 114.12}, "sites": [["Ti", "2a", 0, 0, 0], ["Nb", "2d", 0.5, 0, 0.5], ["O", "4e", 0.162, 0.1981, 0.3648], ["O", "4e", 0.3574, 0.7073, 0.665]], "relaxed_in": "r²SCAN+U (U = 1.4 eV on Ti)", "starting_structure": "a calculated one from the Alexandria database"}, "ground_state": {"method": "r²SCAN+U", "program": "our DFT code", "energy_above_hull_meV_per_atom": 6, "magnetic_order": "antiferromagnetic"}, "notes_on_the_results": {"notes": ["With so small a gap the electrons are smeared by 0.15 eV, as a metal's are, which can put some of them across it.", "The band gap in r²SCAN+U is too small for Born charges, so the LO–TO splitting is left out near Γ, and the top of each band of modes may be too low. So may the highest frequency, and any gap between the bands may be too wide or not be real.", "There are imaginary modes at 4 of the 8 wavevectors that were calculated. The lowest calculated mode is 86i cm⁻¹ at Γ. It has 55% of its kinetic energy on Nb, 27% on O and 17% on Ti, and moves the atoms mostly along c. Nb moves furthest. So the crystal would distort at 0 K, unless zero-point motion prevents it. Heat can make such a structure stable, which harmonic phonons can't show.", "The sums over the modes don't count as values, since they need every mode to be real. With every imaginary mode, which is 0.8% of all, taken as a real one of the same size, the sums over the zone give a mean frequency of 355 cm⁻¹, a zero-point energy of 66.0 meV per atom, and at 298 K an entropy of 18.8 and a heat capacity of 19.2 J/(K·mol of atoms).", "The forces are those of its calculated antiferromagnetic order at 0 K.", "The remaining notes are on the crystal's structure and ground state.", "The crystal lies 6 meV per atom above another structure of this formula, one from Alexandria in space group C2/m."]}, "run_times": {"this_property": ["Our DFT code, r²SCAN+U single point, 92 runs (spin-polarised): from 52 s (24 atoms, 256 k-points) to 5.5 min (48 atoms, 128 k-points) on 16 vCPUs (AMD EPYC), summing to 4.7 h.", "phonopy, phonon spectrum and thermal properties from given force constants (12 atoms): 2 s on 4 vCPUs (AMD EPYC).", "phonopy, phonon density of states from given force constants (12 atoms): 3 s on 4 vCPUs (AMD EPYC).", "phonopy, phonon dispersion from given force constants (12 atoms): 3 s on 4 vCPUs (AMD EPYC).", "Together these used 75 vCPU-hours."]}}